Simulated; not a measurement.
{"series": "on bare Mo(110): first HL dissociates at a bond to H; and in this step the two parts join again and leave", "what_changes": "the ligand L", "about": "These values are gathered from the members' own records, and the series may have further members that aren't given here. A pair of members is compared in the methods that have both. The methods disagree on it if two put it in opposite orders, each by more than any stated margin, and it's otherwise too close to tell if one is within that margin. Signs are counted likewise. A percentage is null where the mean size is within the margin. Agreement between methods doesn't show that they're right.", "quantities": [{"quantity": "the barrier from the lowest earlier minimum on the surface to the saddle, in eV", "methods_and_checks": ["Plane-wave PAW DFT on slabs in the DFT code, with no zero-point terms. A learned potential proposed the structures, r²SCAN+rVV10 converged them, and any other method is a single point on those. Too few measurements were found to check this sort of step. Against the barrier to H₂'s desorption from Cu(111), derived from experiments, r²SCAN+rVV10 was 0.10 eV too high (11% of its size). On the same structures the error was 0.01 eV (1%) in rev-vdW-DF2, 0.01 eV (1%) in RPBE. RPBE has no dispersion term, so can put a state that dispersion binds, as it does a large adsorbed molecule, far too high. The methods' agreement is therefore also counted without it."], "members": [{"member": "Br", "note": "The path rises with no saddle."}, {"member": "Cl", "note": "The path rises with no saddle."}, {"member": "Cp", "r²SCAN+rVV10": 1.0, "rev-vdW-DF2": 0.94, "RPBE": 0.95}, {"member": "Et", "r²SCAN+rVV10": 1.53, "rev-vdW-DF2": 1.4, "RPBE": 1.19}, {"member": "F", "r²SCAN+rVV10": 2.0, "rev-vdW-DF2": 1.79, "RPBE": 1.62}, {"member": "Me", "note": "Its own record lists a doubt.", "r²SCAN+rVV10": 1.58, "rev-vdW-DF2": 1.47, "RPBE": 1.35}, {"member": "NMe₂", "r²SCAN+rVV10": 1.71, "rev-vdW-DF2": 1.61, "RPBE": 1.56}, {"member": "OMe", "r²SCAN+rVV10": 1.95, "rev-vdW-DF2": 1.82, "RPBE": 1.69}], "agreement": {"margin": 0.03, "all methods but RPBE": {"on_each_member's_sign": {"agree": 6, "disagree": 0}, "on_each_pair's_order": {"agree": 14, "disagree": 0, "too_close_to_tell": 1}}, "all methods": {"on_each_member's_sign": {"agree": 6, "disagree": 0}, "on_each_pair's_order": {"agree": 14, "disagree": 1}}, "rev-vdW-DF2 against r²SCAN+rVV10": {"on_each_member's_sign": {"agree": 6, "disagree": 0}, "on_each_pair's_order": {"agree": 14, "disagree": 0, "too_close_to_tell": 1}, "mean_difference": -0.123, "mean_absolute_difference_as_percent_of_the_mean_size": 7.6, "mean_absolute_difference_in_changes_between_members_as_percent_of_their_mean_size": 13.5}, "RPBE against r²SCAN+rVV10": {"on_each_member's_sign": {"agree": 6, "disagree": 0}, "on_each_pair's_order": {"agree": 14, "disagree": 1}, "mean_difference": -0.235, "mean_absolute_difference_as_percent_of_the_mean_size": 14.4, "mean_absolute_difference_in_changes_between_members_as_percent_of_their_mean_size": 35.2}}}, {"quantity": "the largest rise on the whole way from the reactants to the products, any desorption included, in eV", "methods_and_checks": ["Plane-wave PAW DFT on slabs in the DFT code, with no zero-point terms. A learned potential proposed the structures, r²SCAN+rVV10 converged them, and any other method is a single point on those. Too few measurements were found to check this sort of step. Against the barrier to H₂'s desorption from Cu(111), derived from experiments, r²SCAN+rVV10 was 0.10 eV too high (11% of its size). On the same structures the error was 0.01 eV (1%) in rev-vdW-DF2, 0.01 eV (1%) in RPBE. RPBE has no dispersion term, so can put a state that dispersion binds, as it does a large adsorbed molecule, far too high. The methods' agreement is therefore also counted without it."], "members": [{"member": "Br", "note": "No saddle was found.", "r²SCAN+rVV10": 3.35, "rev-vdW-DF2": 3.06, "RPBE": 2.42}, {"member": "Cl", "note": "No saddle was found.", "r²SCAN+rVV10": 3.11, "rev-vdW-DF2": 2.84, "RPBE": 2.19}, {"member": "Cp", "r²SCAN+rVV10": 3.57, "rev-vdW-DF2": 3.22, "RPBE": 1.75}, {"member": "Et", "r²SCAN+rVV10": 1.53, "rev-vdW-DF2": 1.4, "RPBE": 1.19}, {"member": "F", "r²SCAN+rVV10": 2.3, "rev-vdW-DF2": 2.0, "RPBE": 1.62}, {"member": "Me", "note": "Its own record lists a doubt.", "r²SCAN+rVV10": 1.58, "rev-vdW-DF2": 1.47, "RPBE": 1.35}, {"member": "NMe₂", "r²SCAN+rVV10": 2.31, "rev-vdW-DF2": 2.1, "RPBE": 1.56}, {"member": "OMe", "r²SCAN+rVV10": 2.67, "rev-vdW-DF2": 2.42, "RPBE": 1.69}], "agreement": {"margin": 0.03, "all methods but RPBE": {"on_each_member's_sign": {"agree": 8, "disagree": 0}, "on_each_pair's_order": {"agree": 27, "disagree": 0, "too_close_to_tell": 1}}, "all methods": {"on_each_member's_sign": {"agree": 8, "disagree": 0}, "on_each_pair's_order": {"agree": 25, "disagree": 3}}, "rev-vdW-DF2 against r²SCAN+rVV10": {"on_each_member's_sign": {"agree": 8, "disagree": 0}, "on_each_pair's_order": {"agree": 27, "disagree": 0, "too_close_to_tell": 1}, "mean_difference": -0.239, "mean_absolute_difference_as_percent_of_the_mean_size": 9.4, "mean_absolute_difference_in_changes_between_members_as_percent_of_their_mean_size": 10.8}, "RPBE against r²SCAN+rVV10": {"on_each_member's_sign": {"agree": 8, "disagree": 0}, "on_each_pair's_order": {"agree": 25, "disagree": 2, "too_close_to_tell": 1}, "mean_difference": -0.831, "mean_absolute_difference_as_percent_of_the_mean_size": 32.6, "mean_absolute_difference_in_changes_between_members_as_percent_of_their_mean_size": 58.8}}}, {"quantity": "the reaction energy, in eV", "methods_and_checks": ["Plane-wave PAW DFT on slabs in the DFT code, with no zero-point terms. A learned potential proposed the structures, r²SCAN+rVV10 converged them, and any other method is a single point on those. Too few measurements were found to check this sort of step. Against the barrier to H₂'s desorption from Cu(111), derived from experiments, r²SCAN+rVV10 was 0.10 eV too high (11% of its size). On the same structures the error was 0.01 eV (1%) in rev-vdW-DF2, 0.01 eV (1%) in RPBE. RPBE has no dispersion term, so can put a state that dispersion binds, as it does a large adsorbed molecule, far too high. The methods' agreement is therefore also counted without it."], "members": [{"member": "Br", "r²SCAN+rVV10": 3.35, "rev-vdW-DF2": 3.06, "RPBE": 2.42}, {"member": "Cl", "r²SCAN+rVV10": 3.11, "rev-vdW-DF2": 2.84, "RPBE": 2.19}, {"member": "Cp", "r²SCAN+rVV10": 3.57, "rev-vdW-DF2": 3.22, "RPBE": 1.75}, {"member": "Et", "r²SCAN+rVV10": 1.23, "rev-vdW-DF2": 1.0, "RPBE": 0.05}, {"member": "F", "r²SCAN+rVV10": 2.3, "rev-vdW-DF2": 2.0, "RPBE": 1.49}, {"member": "Me", "note": "Its own record lists a doubt.", "r²SCAN+rVV10": 1.12, "rev-vdW-DF2": 0.92, "RPBE": 0.24}, {"member": "NMe₂", "r²SCAN+rVV10": 2.31, "rev-vdW-DF2": 2.1, "RPBE": 0.98}, {"member": "OMe", "r²SCAN+rVV10": 2.67, "rev-vdW-DF2": 2.42, "RPBE": 1.55}], "agreement": {"margin": 0.03, "all methods but RPBE": {"on_each_member's_sign": {"agree": 8, "disagree": 0}, "on_each_pair's_order": {"agree": 27, "disagree": 0, "too_close_to_tell": 1}}, "all methods": {"on_each_member's_sign": {"agree": 8, "disagree": 0}, "on_each_pair's_order": {"agree": 24, "disagree": 4}}, "rev-vdW-DF2 against r²SCAN+rVV10": {"on_each_member's_sign": {"agree": 8, "disagree": 0}, "on_each_pair's_order": {"agree": 27, "disagree": 0, "too_close_to_tell": 1}, "mean_difference": -0.262, "mean_absolute_difference_as_percent_of_the_mean_size": 10.7, "mean_absolute_difference_in_changes_between_members_as_percent_of_their_mean_size": 5.6}, "RPBE against r²SCAN+rVV10": {"on_each_member's_sign": {"agree": 8, "disagree": 0}, "on_each_pair's_order": {"agree": 24, "disagree": 3, "too_close_to_tell": 1}, "mean_difference": -1.12, "mean_absolute_difference_as_percent_of_the_mean_size": 45.7, "mean_absolute_difference_in_changes_between_members_as_percent_of_their_mean_size": 33.7}}}]}